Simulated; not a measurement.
{"formula": "Li8CeO6", "space_group": "R-3", "property": "elastic stiffness", "method": {"name": "r²SCAN, from the stresses under strains of about 1% with the atoms relaxed, at 0 K", "program": "dft", "known_error": "In our tests of r²SCAN on semiconductors and insulators without moments, the bulk modulus was typically 6% from the measured one (167 crystals), and the shear modulus 4%, mostly too high (57)."}, "notes": ["The constants are the independent ones, in Voigt's notation, with x along a and y in the plane of a and b.", "The first three moduli are a polycrystal's, as Hill's means of Reuss's and Voigt's bounds, and they give the sound speeds and the Debye temperature. The hydrostatic bulk modulus is a single crystal's, in the limit of zero pressure. The minimum conductivity is Cahill's estimate of what vibrations alone would carry in the same solid fully disordered, at high temperature, and isn't the crystal's.", "An elastically stable crystal can still have unstable vibrations.", "The remaining notes are on the crystal's structure and ground state.", "The gap in r²SCAN is typically 20 to 30% too narrow, by our tests."], "structure": {"cell": {"a": 5.584, "c": 16.079}, "sites": [["Li", "6c", 0, 0, 0.3573], ["Li", "18f", 0.0195, 0.3109, 0.2093], ["Ce", "3a", 0, 0, 0], ["O", "18f", 0.0059, 0.3562, 0.7526]], "relaxed_in": "r²SCAN", "starting_structure": "a calculated one from the Materials Project"}, "values": {"bulk_modulus_GPa": 84.2, "shear_modulus_GPa": 52.2, "young_modulus_GPa": 130, "poisson_ratio": 0.24, "elastically_stable": true, "elastic_constants_GPa": {"C11": 157, "C12": 48.4, "C13": 46.4, "C33": 160, "C44": 55.3, "C14": -6.1, "C15": -19.2}, "density_g_per_cm3": 3.35, "hydrostatic_bulk_modulus_GPa": 84.2, "bulk_modulus_bounds_GPa": [84.2, 84.2], "shear_modulus_bounds_GPa": [49.2, 55.3], "universal_anisotropy_index": 0.62, "bulk_over_shear_modulus": 1.61, "young_moduli_along_x_y_z_GPa": [124, 124, 139], "linear_compressibilities_along_x_y_z_per_TPa": [3.97, 3.97, 3.94], "longitudinal_sound_speed_km_per_s": 6.78, "transverse_sound_speed_km_per_s": 3.95, "mean_sound_speed_km_per_s": 4.38, "debye_temperature_K": 613, "minimum_lattice_thermal_conductivity_W_per_m_K": 1.8}, "ground_state": {"method": "r²SCAN", "program": "dft", "energy_above_hull_meV_per_atom": 16, "magnetic_order": "none"}, "run_times": {"this_property": ["r²SCAN relaxation in a fixed cell for the elastic constants, 5 runs (15 atoms, 162 k-points): from 12 s (3 steps) to 35 s (5 steps) on 16 vCPUs (AMD EPYC), summing to 2.3 min."]}}